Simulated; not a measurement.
{"formula": "AgAl3", "space_group": "R-3m", "property": "Bader charges", "method": {"name": "r²SCAN, with Bader's analysis of the density", "program": "our DFT code", "known_error": "In our tests on over 100 crystals, our DFT code's and VASP's mean charges of an element differed by 0.01 e in the median, and by about 0.3 e at most, in perchlorates, where our DFT code's match a calculation with all the electrons."}, "notes": ["Sites are numbered by element in the order of the structure's list, and are given only where an element's atoms differ by 0.05 e or more.", "A Bader charge is not an oxidation state: in a salt it's usually smaller, and in an alloy it also counts how the atoms share the space.", "Our own script averages the atoms' charges, and gives any maximum of the density on a bond between two like atoms of a non-metal or metalloid to those atoms.", "Electrons between the atoms, as in an electride, count as an atom's unless the density has a maximum there."], "structure": {"cell": {"a": 2.884, "c": 27.134}, "sites": [["Ag", "3a", 0, 0, 0], ["Al", "3b", 0, 0, 0.5], ["Al", "6c", 0, 0, 0.2498]], "relaxed_in": "r²SCAN", "starting_structure": "a calculated one from the Alexandria database"}, "values": {"mean_charges_e": {"Ag": -0.61, "Al": 0.2}, "charges_of_unlike_sites_e": {"Al1": 0.01, "Al2": 0.3}, "mean_basin_volumes_Å3": {"Ag": 19.2, "Al": 15.3}}, "ground_state": {"method": "r²SCAN", "program": "our DFT code", "energy_above_hull_meV_per_atom": 16, "magnetic_order": "none"}, "notes_on_the_results": {"notes": ["The remaining notes are on the crystal's structure and ground state.", "Another structure of this formula, one from Alexandria in space group Pmmn, lies 10 meV per atom below the crystal."]}, "run_times": {"this_property": ["Our DFT code, r²SCAN single point with Bader charges (4 atoms, 3,456 k-points): 17 s on 4 vCPUs (Intel Xeon)."]}}